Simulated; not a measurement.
{"formula": "CdZr2TeO8", "space_group": "Cmmm", "property": "band gap", "method": {"name": "HSE06, without phonons or spin–orbit coupling, but for the values that name the coupling", "program": "dft", "known_error": "In our tests on 31 oxides and halides of Zn, Cd, Ga, In, Ge, Sn or Sb, HSE06's gap was nearly always narrower than the measured one, by 0.55 eV on average."}, "notes": ["HSE06's band edges were sought on its k-mesh, at points where the ground state's bands lie at or near their edges, and where its own levels pointed to a narrower gap. So a place that symmetry doesn't fix is usually taken from those bands, and is only rough.", "The change that spin–orbit coupling makes to the gap is from HSE06 made self-consistent with it.", "Coordinates of k are in the reciprocal axes of the conventional cell."], "values": {"band_gap_eV": 3.8, "gap_type": "indirect", "valence_top_at": "near k = (0, 0.5, 0.5)", "conduction_bottom_at": "zone-boundary point k = (0, 1, 0)", "least_direct_gap_eV": 4.01, "least_direct_gap_at": "Γ", "band_gap_with_spin_orbit_eV": 3.8, "least_direct_gap_with_spin_orbit_eV": 4.01}, "structure": {"cell": {"a": 6.771, "b": 6.816, "c": 6.59}, "sites": [["Cd", "2a", 0, 0, 0], ["Zr", "4l", 0, 0.5, 0.2441], ["Te", "2d", 0, 0, 0.5], ["O", "4i", 0, 0.3172, 0], ["O", "4j", 0, 0.2868, 0.5], ["O", "8o", 0.1952, 0, 0.2891]], "relaxed_in": "r²SCAN", "starting_structure": "a calculated one from the Alexandria database"}, "ground_state": {"method": "r²SCAN", "program": "dft", "energy_above_hull_meV_per_atom": 32, "band_gap_eV": 2.79, "band_gap_with_spin_orbit_eV": 2.79, "magnetic_order": "none"}, "run_times": {"this_property": ["HSE06 single point with band energies (12 atoms, 64 k-points, bands at 2 k-points): 19 s on 16 vCPUs (Intel Xeon).", "HSE06 single point (12 atoms, 32 k-points): 10 s on 16 vCPUs (Intel Xeon).", "HSE06+SOC single point (12 atoms, 32 k-points): 33 s on 16 vCPUs (Intel Xeon).", "Together these used 17 vCPU-minutes."]}}